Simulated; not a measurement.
{"formula": "AgTaP2O6(P2O7)", "space_group": "P2_12_12_1", "property": "band gap", "method": {"name": "HSE06, without phonons or spin–orbit coupling, but for the values that name the coupling", "program": "dft", "known_error": "In our tests on 25 oxides of early transition metals to which it gave 2 to 4 eV, HSE06 missed the measured gap, mostly an edge of absorption, by 0.4 eV on average, and was usually too wide."}, "notes": ["The change that spin–orbit coupling makes to the gap is from HSE06 made self-consistent with it.", "HSE06's band edges weren't searched for again with the coupling, so its gap with that may really be narrower."], "caution": "The crystal's structure or ground state is in some doubt; see the notes after the results.", "values": {"band_gap_eV": 3.69, "gap_type": "direct", "valence_top_at": "Γ", "conduction_bottom_at": "Γ", "least_direct_gap_eV": 3.69, "band_gap_with_spin_orbit_eV": 3.53, "least_direct_gap_with_spin_orbit_eV": 3.53}, "structure": {"cell": {"a": 7.098, "b": 8.304, "c": 17.458}, "sites": [["Ag", "4a", 0.2084, 0.2131, 0.4794], ["Ta", "4a", 0.2293, 0.777, 0.7144], ["P", "4a", 0.0651, 0.808, 0.4249], ["P", "4a", 0.0866, 0.3975, 0.9246], ["P", "4a", 0.0993, 0.4002, 0.6611], ["P", "4a", 0.0995, 0.8465, 0.1711], ["O", "4a", 0.0066, 0.2805, 0.9893], ["O", "4a", 0.0147, 0.8413, 0.6476], ["O", "4a", 0.0733, 0.5694, 0.9426], ["O", "4a", 0.0766, 0.3008, 0.2818], ["O", "4a", 0.0708, 0.8527, 0.0878], ["O", "4a", 0.0825, 0.8274, 0.8043], ["O", "4a", 0.1063, 0.2673, 0.1239], ["O", "4a", 0.1073, 0.4109, 0.5775], ["O", "4a", 0.1301, 0.5595, 0.7053], ["O", "4a", 0.1593, 0.9622, 0.4118], ["O", "4a", 0.1749, 0.0024, 0.2085], ["O", "4a", 0.1995, 0.6556, 0.4149], ["O", "4a", 0.2426, 0.7118, 0.1989]], "relaxed_in": "r²SCAN", "starting_structure": "a measured one from the Crystallography Open Database"}, "ground_state": {"method": "r²SCAN", "program": "dft", "energy_above_hull_meV_per_atom": 0, "band_gap_eV": 2.36, "band_gap_with_spin_orbit_eV": 2.18, "magnetic_order": "none"}, "notes_on_the_results": {"notes": ["The remaining notes are on the crystal's structure and ground state.", "The ground state's band edges weren't searched for again with spin–orbit coupling, so its gap with that may be too wide."]}, "run_times": {"this_property": ["HSE06 single point with band energies (76 atoms, 9 k-points, bands at 8 k-points): 3.9 min on 32 vCPUs (AMD EPYC).", "HSE06 single point (76 atoms, 4 k-points): 40 s on 32 vCPUs (AMD EPYC).", "HSE06+SOC single point (76 atoms, 4 k-points): 6.7 min on 32 vCPUs (AMD EPYC).", "Together these used 6.0 vCPU-hours."]}}